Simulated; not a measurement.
{"property": "capture of carriers at a defect's level", "host": "wurtzite BeO", "formula": "BeO", "space_group": "P6_3mc", "defect": "Li on a site of Be", "symbol": "Li_Be", "level": "(+1/0)", "series": ["Capture at the levels of Li_Be in wurtzite BeO", "Capture at the (+1/0) level of Li_Be in wurtzite BeO, alone and with a neighbouring defect", "Capture at the (+1/0) level of defects on a site of Be in wurtzite BeO", "Capture at the (+1/0) level of Li on a cation's site, in several hosts"], "method": "Every value is calculated by DFT, and not measured, in our plane-wave PAW DFT code. Each is under its method's name: the screened hybrid HSE06; DD-r²SCAN, which is r²SCAN with a share of 1/ε∞ = 0.338 of unscreened exact exchange; the middle-range hybrid HISS; or plain r²SCAN, whose gap is too narrow. The cell has 224 sites, on r²SCAN's lattice, with one mean-value k-point and smooth cutoffs centred on 510 eV (HSE06 and HISS) and 540 eV (DD-r²SCAN and r²SCAN). Each charge's start came from a search of many sites, shapes and spins in r²SCAN and HSE06, on an earlier build. HSE06 relaxed those starts. To find two states that a downhill path joins, one charge's structure is then given the other charge and relaxed. Each method relaxed both states at those spins, and followed each along the line through the minima, with closed shells kept unpolarised. Lower electronic states were searched for at both minima's structures, and not at the other points. The points take a looser SCF tolerance than the default, which moved a test's energy by under 0.2 meV. Where the carrier leaves its orbital on the defect, the difference of the two curves is extended as a straight line. Levels have Kumagai and Oba's correction (Phys. Rev. B 89, 195205), and count from that method's own band edges. The ions beyond the cell are added, as a second vibration that a point charge displaces, to the relaxation energies, Huang–Rhys factors, light, barriers and cross-sections. Cross-sections follow Alkauskas, Yan and Van de Walle (Phys. Rev. B 90, 075202), on each method's anharmonic curves. All take HSE06's electron–phonon coupling with the bands within 26 meV of the edge, uncorrected for the cell's charge, and a point charge's Sommerfeld factor at HSE06's harmonic mean mass. That analysis is by our own code. There is no spin–orbit coupling, dispersion term, vibrational entropy or narrowing of the gap by vibrations.", "lab_check": {"result": "This kind missed most of the marks that were set before it was compared with measurements. Only its levels passed. The figures are HSE06's, mostly for Si, Ge and GaN, and no gate oxide or silicon nitride was checked.", "levels": "Passed in HSE06 and DD-r²SCAN, and missed in the other two. 55 of 57 were found, and missed by 0.13 eV on average (10% of the gap), and by up to 0.67. DD-r²SCAN's missed by 0.13, HISS's by 0.18 and r²SCAN's by 0.28. Differences within a host missed by 0.14 eV, which is 90% of their mean size, though those over 0.2 eV had the right sign in 93% of pairs. The only three in oxides (Ga₂O₃ and ZnO) were all about 0.4 eV too shallow (34 to 71% of their depth). HSE06's gaps of GaN and AlN are 8% too narrow, and the other hybrids' 5 to 16% too wide. Oxides' gaps may be further off.", "relaxation_energies": "Missed. 20 were too large by 0.17 eV on average (53% of the measured mean), as an offset and not a factor, and the other hybrids' were larger still. In GaN about 0.07 eV of that comes from how the measured ones are defined. Changes within a host were good to 28%, and those over 0.1 eV had the right sign in 96% of pairs. Ten phonon energies were 37% too low, largely as they leave out the ions beyond the cell.", "light": "Missed. All 16 energies were too low, by 0.45 eV on average (17%; DD-r²SCAN's missed by 12% and HISS's by 11%) and by up to 1.3 in ZnO, though changes over 0.2 eV within a host all had the right sign. Ten widths in GaN were within 11% on average, but their order was unreliable.", "cross_sections": "Missed badly. 30 of 44 got a value. The 16 that release under three times their relaxation energy were off by a median factor of 10, and by up to 10⁵. The other 14 were off by a median factor of about 6,000, and by up to 10¹⁰ or more, nearly all too low, as were all 7 at attractive centres.", "barriers": "Missed. The cross-sections' own had a value for only 11, which missed by 0.02 eV on average, or as much as their size. Of the 16 classical barriers on the curves, 8 were under 0.1 eV, and the rest were 0.12 to 2.3 eV. So a high barrier or a small cross-section here doesn't show that the real capture is slow."}, "known_error": "A random sample, of 69 levels of 25 defects, was repeated in HSE06 in a cell about twice as large, at one k-point. In gaps over 2 eV the levels moved by 0.3% of the gap on average, the relaxation energies by 1.5% of their mean and the barriers by 5% of theirs. In narrower gaps those were 1.3%, 7% and 27%, the last mostly in a few cases. Cross-sections typically moved under twofold, but at worst by over 10⁵ (in Ge). By the later, fuller set of those repeats, about one in nine distances between the minima, and one in seven Huang–Rhys factors, moved by 10% or more. Searching 26 crossings in all coordinates changed their barriers by about 20% of their mean, and lowered 5 by over 0.1 eV. In a small cell, VASP's HSE06 repeated 172 sums of the two relaxation energies to 0.3% of their mean in the wider gaps, and to 0.5% in the narrower. In one more it ended in another electronic state, and was 55% higher. A barrier that rests on an extended curve is rough. Searching 61 defects again, with three times the random moves, found a lower state at 7 of their 183 stable charges (4%).", "definitions": "Q is the mass-weighted distance along the straight line from the higher charge's minimum (x = 0) to the lower's (x = 1). A charge's relaxation energy is its energy at the other's structure above its own minimum. Its phonon energy is from the cell's curvature along Q about that minimum, and its Huang–Rhys factor counts the phonons in its relaxation. A barrier on the curves is the least classical energy at which the two states meet, with the carrier at its band's edge. Tunnelling or a crossing off the line can make a real activation energy far lower, and a repulsive centre's field adds to it. Marcus's is (released − λ)²/4λ, for the mean relaxation energy λ, where the two are within twofold. A capture is inverted if it releases more than the final charge's relaxation energy. Light's energies are vertical ones, between the level and that band's edge. They're given where they lie in the gap and both charges keep the carrier on the defect, and don't show that it glows. A width is at half height, for a Gaussian. It takes one vibration along the line for all those in the cell, and so is narrower than they would give wherever soft and stiff ones both take part. A cross-section is for direct capture by many phonons alone, into one final structure, and is the coefficient over √(3kT/m), with the density-of-states mass. It leaves out capture through excited or hydrogen-like states, other vibrations, Auger capture and light, so a real one can be far larger. The carrier is taken to be in its band, though many oxides trap holes by themselves. A host's atom between the sites, with an empty site beside it, has sometimes just swung aside by about 1 Å, with its bonds whole. A small v is a vacancy.", "notes_with_values_in_HSE06_unless_they_name_another_method": ["Some of these results are doubtful; see the notes after them."], "band_gap_eV": {"HSE06": 9.56, "DD-r²SCAN": 11.71, "HISS": 10.84, "r²SCAN": 8.56}, "level_above_valence_band_eV": {"HSE06": 0.1, "DD-r²SCAN": 1.23, "HISS": 0.59, "r²SCAN": -0.17}, "distance_between_the_minima_u½Å": {"HSE06": 1.0, "DD-r²SCAN": 1.1, "HISS": 1.09, "r²SCAN": 0.71}, "longest_move_of_an_atom_Å": {"HSE06": 0.15, "DD-r²SCAN": 0.18, "HISS": 0.18, "r²SCAN": 0.17}, "part_of_each_relaxation_energy_from_ions_beyond_the_cell_eV": 0.35, "states": [{"charge": 1, "net_spin_μB": 2, "structure_in_HSE06": "One Li lies on a 4-fold site of Be, with 4 O at 1.73 to 2.07 Å.", "relaxation_is_a_rough_one_from_an_extended_curve_in": "HSE06, DD-r²SCAN, HISS and r²SCAN", "relaxation_energy_eV": {"HSE06": 0.89, "DD-r²SCAN": 1.43, "HISS": 1.36, "r²SCAN": 0.4}, "phonon_energy_meV": {"HSE06": 75, "DD-r²SCAN": 87, "HISS": 87, "r²SCAN": 59}, "Huang_Rhys_factor": {"HSE06": 9.8, "DD-r²SCAN": 15.0, "HISS": 14.0, "r²SCAN": 3.4}}, {"charge": 0, "net_spin_μB": 1, "structure_in_HSE06": "One Li lies on a 4-fold site of Be, with 4 O at 1.75 to 2.14 Å.", "relaxation_energy_eV": {"HSE06": 1.1, "DD-r²SCAN": 1.6, "HISS": 1.58, "r²SCAN": 0.39}, "phonon_energy_meV": {"HSE06": 92, "DD-r²SCAN": 99, "HISS": 99, "r²SCAN": 52}, "Huang_Rhys_factor": {"HSE06": 11.0, "DD-r²SCAN": 15.0, "HISS": 15.0, "r²SCAN": 3.2}}], "electron_capture": {"reaction": "Li_Be(+1) + e⁻ → Li_Be(0)", "centre": "attractive", "energy_released_eV": {"HSE06": 9.46, "DD-r²SCAN": 10.49, "HISS": 10.26, "r²SCAN": 8.73}, "barrier_rests_on_an_extended_curve_in": "HSE06, DD-r²SCAN, HISS and r²SCAN", "barrier_on_the_curves_eV": {"HSE06": "over 2.5", "DD-r²SCAN": "over 2.5", "HISS": "over 2.5", "r²SCAN": "over 2.5"}, "Marcus's_barrier_eV": {"HSE06": "over 2.5", "DD-r²SCAN": "over 2.5", "HISS": "over 2.5", "r²SCAN": "over 2.5"}, "emitted_light_eV": {"HSE06": 8.36, "DD-r²SCAN": 8.89, "HISS": 8.67, "r²SCAN": 8.34}, "its_width_at_0_K_eV": {"HSE06": 0.67, "DD-r²SCAN": 0.91, "HISS": 0.89, "r²SCAN": 0.52}, "doubts_on_the_cross_section": "In HSE06 the capture releases over three times its relaxation energy, where one vibration gives far too little, and other routes usually take over. An attractive centre often captures much faster through its hydrogen-like states.", "direct_multiphonon_cross_section_at_300_K_cm²": {"HSE06": "under 1e-24", "DD-r²SCAN": "under 1e-24", "HISS": "under 1e-24", "r²SCAN": "under 1e-24"}, "in_HSE06": {"coupling_eV_per_u½Å": 0.027, "coupling_taken_at": "Li_Be(+1)", "Sommerfeld_factor_at_300_K": 18.0}}, "hole_capture": {"reaction": "Li_Be(0) + h⁺ → Li_Be(+1)", "centre": "neutral", "energy_released_eV": {"HSE06": 0.1, "DD-r²SCAN": 1.23, "HISS": 0.59, "r²SCAN": -0.17}, "barrier_rests_on_an_extended_curve_in": "HSE06 and DD-r²SCAN", "barrier_on_the_curves_eV": {"DD-r²SCAN": 0.01}, "Marcus's_barrier_eV": {"HSE06": 0.2, "DD-r²SCAN": 0.01, "HISS": 0.13, "r²SCAN": 0.2}, "absorbed_light_that_frees_the_carrier_eV": {"HSE06": 1.2, "DD-r²SCAN": 2.83, "HISS": 2.17, "r²SCAN": 0.22}, "direct_multiphonon_cross_section_at_300_K_cm²": {"HSE06": 4.4e-18, "DD-r²SCAN": 1e-15, "HISS": 5.5e-17}, "its_range_among_the_hybrids_in_decades": 2.4, "in_HSE06": {"coupling_eV_per_u½Å": 0.025, "coupling_taken_at": "Li_Be(+1)", "Sommerfeld_factor_at_300_K": 1.0, "coefficient_at_300_K_cm³_per_s": 4.1e-11, "cross_section_cm²": {"150 K": 3.7e-18, "450 K": 8.3e-18}, "its_activation_energy_near_300_K_eV": 0.03}}, "agreement_between_methods": {"the_level_lies": {"in the gap's lower half": "HSE06, DD-r²SCAN and HISS", "outside the gap": "r²SCAN"}, "the_lower_barrier_on_the_curves_is": {"the hole's": "HSE06, DD-r²SCAN, HISS and r²SCAN"}, "the_electron's_capture_is": {"inverted": "HSE06, DD-r²SCAN, HISS and r²SCAN"}, "the_hole's_capture_is": {"not inverted": "HSE06, DD-r²SCAN, HISS and r²SCAN"}, "range_of_λ_among_the_hybrids_as_percent_of_its_mean": 39}, "atoms_in_HSE06": {"orbital_that_takes_the_carrier": "By Löwdin's projections at x = 0.5 and one k-point, which can make like atoms differ, it has 44% on O3 (mostly p), 7% on O6 (mostly p) and 7% on O7 (mostly p), and 9% on the half of the atoms that is furthest from the defect.", "bonds_and_near_distances_that_change_most_Å_from_+1_to_0": ["O3–Li1 1.930 → 1.755", "Be1–O3 1.722 → 1.611", "O3–Be2 1.680 → 1.581", "O3–Be3 1.679 → 1.581", "O4–Li1 2.071 → 2.141", "O5–Li1 2.492 → 2.423"], "columns": "atom | place at x = 0, in Å from the defect's middle | move to x = 1, in Å | moments at x = 0 and 1, in μB | Bader charges likewise", "nearest_atoms": ["Li1 | 0.00 0.00 0.00 | 0.00 0.04 -0.08 | 0.03 0.01 | 0.88 0.87", "O1 | 1.49 -0.80 -0.39 | 0.01 -0.02 -0.01 | 0.04 0.02 | -1.70 -1.72", "O2 | -1.49 -0.80 -0.39 | -0.01 -0.02 -0.01 | 0.04 0.02 | -1.70 -1.72", "O3 | 0.00 1.88 -0.44 | 0.00 -0.12 0.05 | 0.67 0.02 | -1.11 -1.72", "O4 | 0.00 0.04 2.07 | 0.00 0.00 -0.01 | 0.68 0.69 | -1.10 -1.09", "O5 | 0.00 0.05 -2.49 | 0.00 -0.01 -0.01 | 0.02 0.00 | -1.73 -1.75", "Be1 | 0.00 1.63 -2.15 | 0.00 0.00 0.15 | 0.01 0.00 | 1.75 1.75", "Be2 | 1.45 2.42 0.21 | -0.11 -0.03 -0.05 | 0.01 0.00 | 1.75 1.75", "Be3 | -1.45 2.42 0.21 | 0.11 -0.03 -0.05 | 0.01 0.00 | 1.75 1.75", "O6 | 1.35 3.93 -0.37 | 0.02 0.03 0.01 | 0.08 0.00 | -1.68 -1.75", "O7 | -1.35 3.93 -0.37 | -0.02 0.03 0.01 | 0.08 0.00 | -1.68 -1.75"]}, "curves_in_HSE06": {"columns": "x | Q in u½Å | the cell's energy in eV above its own minimum, of Li_Be(+1) | of Li_Be(0). Brackets mark a point that the curve leaves out, as one charge's electrons are changing their state there or before it, and a dash one that wasn't obtained.", "points": ["-1.90 | -1.90 | 2.547 | –", "-1.38 | -1.38 | 1.392 | –", "-0.91 | -0.91 | 0.602 | (1.810)", "-0.49 | -0.49 | 0.170 | (1.279)", "0.00 | 0.00 | 0.000 | 0.748", "0.25 | 0.25 | 0.039 | 0.475", "0.50 | 0.50 | 0.133 | 0.230", "0.75 | 0.75 | (0.230) | 0.060", "1.00 | 1.00 | (0.300) | 0.000", "1.38 | 1.38 | (0.470) | 0.154", "1.75 | 1.75 | – | 0.611", "2.13 | 2.13 | – | 1.410", "2.51 | 2.51 | – | 2.611"]}, "host_crystal": {"primitive_cell_Å": ["2.6907 0.0000 0.0000", "-1.3454 2.3303 0.0000", "0.0000 0.0000 4.3706"], "supercell_matrix": [[-3, -5, 1], [-5, -3, -1], [4, 1, -2]], "nearest_image_Å": 12.5, "means_over_directions_in_r²SCAN": {"optical_permittivity": 2.96, "static_permittivity": 6.98, "mean_longitudinal_optical_phonon_meV": 137}, "masses_of_one_band_and_valley_in_HSE06": {"electron": {"density_of_states": 0.57, "harmonic_mean": 0.57}, "hole": {"density_of_states": 1.5, "harmonic_mean": 0.88}}}, "notes_on_the_results": {"notes_with_values_in_HSE06_unless_they_name_another_method": ["In r²SCAN the level lies outside the gap, so one of the two charges would give up its carrier to a band.", "In r²SCAN the carrier's orbital reaches across much of the cell, so its values may depend on the cell's size."]}, "run_times": ["HSE06 relaxation and search for lower electronic states in our DFT code, 3 runs (224 atoms): 24 to 33 s each on one H100.", "HSE06 in our DFT code: both charges' relaxations, the points of both curves, and the searches for lower electronic states (224 atoms): 170 s on one H100.", "HSE06 relaxation of the perfect supercell, and band edges in the primitive cell, in our DFT code (224 atoms): 22 s on one H100.", "HSE06 electron–phonon couplings with the band edges in our DFT code (224 atoms): 70 s on one H100.", "DD-r²SCAN in our DFT code: both charges' relaxations, the points of both curves, and the searches for lower electronic states (224 atoms): 256 s on one H100.", "DD-r²SCAN relaxation of the perfect supercell, and band edges in the primitive cell, in our DFT code (224 atoms): 14 s on one H100.", "HISS in our DFT code: both charges' relaxations, the points of both curves, and the searches for lower electronic states (224 atoms): 262 s on one H100.", "HISS relaxation of the perfect supercell, and band edges in the primitive cell, in our DFT code (224 atoms): 36 s on one H100.", "r²SCAN in our DFT code: both charges' relaxations, the points of both curves, and the searches for lower electronic states (224 atoms): 939 s on 32 vCPUs (AMD EPYC 9755).", "r²SCAN relaxation of the perfect supercell, and band edges in the primitive cell, in our DFT code (224 atoms): 10 s on 32 vCPUs (AMD EPYC)."]}